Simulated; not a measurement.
{"formula": "ScZn4Al", "space_group": "C2/m", "property": "orbital make-up of the electronic states", "method": {"name": "r²SCAN, with Löwdin's projections of the states", "program": "our DFT code", "known_error": "In our tests on 61 crystals, our DFT code and VASP agreed within 0.05 eV on a centre and 1 point on a share nine times in ten, but another choice of orbitals often changes a share by 10 to 60% of itself, and typically moves a centre by 0.1 eV, or by 0.3 for an early metal's d and 0.7 for a metal's p."}, "notes": ["Our DFT code projects the states on free atoms' orbitals, made orthogonal by Löwdin's method, and our own script averages over energy, so counts and shares are approximate.", "A shell's centre is the mean energy of the middle 80% of its filled states, over all its element's atoms, and its marks are the means around their 10% and 90% points. Its count includes its share of the bonds, so a formally empty shell has one too.", "In our tests against measurement (in arXiv:1505.05245 and arXiv:2007.11150), r²SCAN put the d states of Zn and Cd 1.6 to 3.2 eV too high.", "Energies are from the Fermi level, and states are counted down to −17 eV. A shell may have gaps between its marks, so its centre is a mean and needn't be a level. Weight in a distant band can pull a mark far out, and the centre too.", "Densities of states are of both spins, and are converged to about 5%, except beside narrow peaks and in dips. Those at the Fermi level are averaged over about 0.1 eV, so beside a steep edge they take in its tail.", "The rest of the states lies in shells that aren't named, such as most elements' outer s, or in no orbital, as between the atoms. Most metals' empty p shells aren't projected on, so their neighbours' counts and shares take in part of that weight.", "The d shell of Sc is wide enough to take in part of the neighbours' states, so its weight in the filled states and at the Fermi level can be too high."], "values": {"filled_shells": {"Sc 3d": {"electrons_per_atom": 2.5, "centre_eV": -1.92, "lower_mark_eV": -5.8, "upper_mark_eV": -0.3}, "Zn 3d": {"electrons_per_atom": 10.0, "centre_eV": -7.73, "lower_mark_eV": -8.2, "upper_mark_eV": -7.2}, "Al 3p": {"electrons_per_atom": 3.2, "centre_eV": -3.57, "lower_mark_eV": -7.9, "upper_mark_eV": -0.9}}, "states_at_the_fermi_level_per_eV_per_atom": 0.29, "mean_states_per_eV_per_atom_in_ranges_from_the_fermi_level": {"−1.5 to 0 eV": 0.36, "−0.3 to 0 eV": 0.35, "0 to 0.3 eV": 0.26, "0 to 1.5 eV": 0.38}, "shares_at_the_fermi_level_percent": {"Sc 3d": 44, "Al 3p": 15, "Zn 3d": 2, "the rest": 39}, "states_at_the_fermi_level_per_eV_per_atom_of_its_element": {"Sc 3d": 0.76, "Zn 3d": 0.009, "Al 3p": 0.27}}, "structure": {"cell": {"a": 4.365, "b": 7.47, "c": 5.848, "beta": 95.15}, "sites": [["Sc", "2a", 0, 0, 0], ["Zn", "8j", 0.0301, 0.3321, 0.2474], ["Al", "2c", 0, 0, 0.5]], "relaxed_in": "r²SCAN", "starting_structure": "a calculated one from the Alexandria database"}, "ground_state": {"method": "r²SCAN", "program": "our DFT code", "energy_above_hull_meV_per_atom": 45, "magnetic_order": "none"}, "notes_on_the_results": {"notes": ["Within 1.5 eV of the Fermi level the density of states, per eV and atom and averaged over about 0.1 eV, is highest (0.65) at +1.25 eV. Within 1.5 eV of the Fermi level it is lowest (0.25) at +0.30 eV."]}, "run_times": {"this_property": ["Our DFT code, r²SCAN single point with density of states (6 atoms, 600 k-points, 3,564-point k-mesh for the density of states): 18 s on 16 vCPUs (AMD EPYC)."]}}